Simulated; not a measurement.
{"material": "amorphous SnO₂ on 4H-SiC", "family": "amorphous insulators on GaN and silicon carbide", "design": {"channel": "4H-SiC", "host": "Sn", "guest": null, "share": 0.4, "nitrogen": 0}, "what": "one cell of amorphous SnO₂", "formula": "Sn37O74", "method": "Quenched from the melt with the learned potential PET-MAD, which also gave the vibrations, and relaxed with its cell in r²SCAN (our DFT code). The gap with vibrations is from one snapshot, so its difference from the gap at rest is noisy. A gap is at Γ. It passes over one filled level for every 20 anions, and up to as many empty ones that are spread over fewer than ten atoms. The optical permittivity is from r²SCAN in VASP.", "check_against_measurements": {"summary": "Barriers for holes were compared with 18 photoemission values from three groups, mostly of simple oxides on GaN. A change of insulator within one group's values was 0.63 eV off, against 1.03 eV for predicting no change, but among the metal oxides alone it was hardly better than predicting no change. Barriers for electrons failed the same check (1.6 eV off, no better than no change), and oxynitrides, the interface's own dipole and the other properties are unchecked.", "properties": {"barrier for holes": {"bar": "missed, with an error in a change of 0.63 eV, where 0.5 was allowed and predicting no change gives 1.03", "least_change_taken_as_resolved": "0.65 eV"}}, "failed": {"barrier for electrons": "an error in a change of 1.63 eV, against a bar of 0.50 and 1.60 for predicting no change"}}, "known_limit": "Against 12 measured cases on GaN and SiC, ten of this method's conduction edges were within about 0.8 eV, as often high as low. MgO's was about 3 eV too low, and that of an oxide of Al and Ti 1.5 eV too high. So a change in the barrier for electrons between insulators was no better than predicting none.", "caveats": ["By our own rule, a cell is partly crystallised if its cations' strongest Bragg peak is over half a perfect crystal's. Glassy ones have 0.15 to 0.4 of it, and some lie between.", "The hybrid's gaps of these glasses can miss those of real films by about 2 eV either way. Silica's is 9.9 eV against a measured 8.9 (Afanas'ev and Stesmans, 2000), and MgO's barriers on GaN are 2.3 eV for holes and 0.1 for electrons, against a measured 1.2 and 2.8 (Supardan and colleagues, 2019)."], "quench_ps": 14.4, "partly_crystallised": false, "density_g_cm3": 6.275, "optical_permittivity_zz": 4.124, "gap_ev": {"r2scan": 1.466, "hse06": 2.507, "dielectric_dependent_pbe0": 3.167, "dielectric_dependent_pbe0_with_vibrations": 2.845}, "cations": {"Sn": {"anions_around": 5.703, "median_bond_angstrom": 2.063}}, "largest_force_left_ev_angstrom": 0.034, "structure_from_learned_potential": {"lattice_angstrom": [[11.398, 0.0, 0.0], [0.0, 11.398, 0.0], [0.0, 0.0, 11.398]], "sites_fractional": [["Sn", 0.6521, 0.688, 0.7731], ["O", 0.133, 0.0647, 0.5378], ["O", 0.3624, 0.0003, 0.6932], ["Sn", 0.0348, 0.6906, 0.4462], ["Sn", 0.3798, 0.7778, 0.8218], ["Sn", 0.4108, 0.4643, 0.8123], ["O", 0.2886, 0.3253, 0.8443], ["Sn", 0.4806, 0.46, 0.0951], ["Sn", 0.6594, 0.0567, 0.392], ["O", 0.2157, 0.6701, 0.3926], ["Sn", 0.8982, 0.433, 0.4034], ["O", 0.9312, 0.3942, 0.8062], ["O", 0.48, 0.1372, 0.8387], ["Sn", 0.2124, 0.2675, 0.0414], ["Sn", 0.9577, 0.1919, 0.2513], ["Sn", 0.4389, 0.2531, 0.4744], ["O", 0.491, 0.6303, 0.8201], ["O", 0.2879, 0.1759, 0.3847], ["Sn", 0.537, 0.9709, 0.6396], ["O", 0.0881, 0.8387, 0.5406], ["O", 0.5271, 0.3732, 0.7131], ["O", 0.1231, 0.5889, 0.568], ["O", 0.7642, 0.6886, 0.9148], ["Sn", 0.8877, 0.5583, 0.8654], ["O", 0.1788, 0.6665, 0.1346], ["O", 0.5569, 0.1193, 0.5354], ["Sn", 0.2923, 0.555, 0.5061], ["O", 0.1755, 0.9295, 0.7931], ["O", 0.4413, 0.6432, 0.4585], ["O", 0.6712, 0.0291, 0.7337], ["O", 0.3737, 0.0599, 0.1784], ["O", 0.8146, 0.0864, 0.4885], ["O", 0.2276, 0.7061, 0.8853], ["O", 0.0066, 0.5985, 0.0032], ["Sn", 0.7137, 0.7321, 0.0787], ["Sn", 0.4981, 0.1927, 0.1676], ["O", 0.3136, 0.5375, 0.6839], ["O", 0.8842, 0.6041, 0.4888], ["O", 0.6422, 0.7067, 0.3557], ["O", 0.2998, 0.3881, 0.4541], ["Sn", 0.0034, 0.6334, 0.1761], ["O", 0.6495, 0.5818, 0.5496], ["O", 0.7247, 0.1923, 0.9545], ["O", 0.3273, 0.2245, 0.6101], ["Sn", 0.224, 0.7824, 0.2588], ["Sn", 0.6822, 0.4208, 0.6223], ["O", 0.563, 0.8007, 0.0365], ["O", 0.1907, 0.9229, 0.1489], ["O", 0.1681, 0.4244, 0.0962], ["O", 0.9769, 0.669, 0.7627], ["Sn", 0.0332, 0.0314, 0.7912], ["O", 0.0241, 0.9848, 0.9591], ["O", 0.906, 0.1554, 0.8017], ["Sn", 0.8868, 0.2727, 0.9377], ["O", 0.5396, 0.1889, 0.3342], ["O", 0.6093, 0.3328, 0.1435], ["Sn", 0.7577, 0.0562, 0.086], ["O", 0.3608, 0.8851, 0.9684], ["O", 0.8288, 0.6297, 0.1676], ["O", 0.5557, 0.3844, 0.4853], ["O", 0.7287, 0.4784, 0.33], ["O", 0.0652, 0.2731, 0.9411], ["O", 0.0908, 0.3563, 0.6085], ["Sn", 0.3193, 0.1535, 0.7788], ["O", 0.0195, 0.5382, 0.3242], ["O", 0.4543, 0.498, 0.262], ["O", 0.7214, 0.2701, 0.7178], ["O", 0.8232, 0.4289, 0.9986], ["O", 0.773, 0.1054, 0.2595], ["Sn", 0.7489, 0.4491, 0.1574], ["Sn", 0.2139, 0.0578, 0.2727], ["Sn", 0.1714, 0.2481, 0.5031], ["Sn", 0.9769, 0.9747, 0.4835], ["O", 0.9295, 0.9916, 0.6559], ["O", 0.5317, 0.8336, 0.7547], ["Sn", 0.1461, 0.6516, 0.7302], ["Sn", 0.1031, 0.341, 0.7779], ["O", 0.0261, 0.0429, 0.3237], ["Sn", 0.194, 0.9505, 0.9743], ["O", 0.8819, 0.3528, 0.2349], ["Sn", 0.189, 0.5616, 0.9943], ["O", 0.0413, 0.7711, 0.2816], ["O", 0.2797, 0.7658, 0.669], ["O", 0.9031, 0.1595, 0.0821], ["Sn", 0.2478, 0.9194, 0.5704], ["O", 0.1322, 0.183, 0.1775], ["O", 0.4011, 0.7918, 0.2357], ["Sn", 0.7973, 0.1185, 0.6633], ["O", 0.1438, 0.1654, 0.7473], ["O", 0.8856, 0.8292, 0.4401], ["O", 0.7333, 0.5264, 0.7627], ["O", 0.6269, 0.5676, 0.0975], ["O", 0.5787, 0.0625, 0.0789], ["O", 0.2407, 0.9188, 0.3764], ["O", 0.1427, 0.5032, 0.833], ["Sn", 0.5702, 0.5359, 0.3871], ["O", 0.7519, 0.7752, 0.6678], ["O", 0.4182, 0.8954, 0.5158], ["O", 0.5669, 0.9416, 0.283], ["Sn", 0.7541, 0.7296, 0.5023], ["Sn", 0.5988, 0.2564, 0.8438], ["Sn", 0.5003, 0.8099, 0.3885], ["O", 0.3634, 0.5317, 0.9807], ["O", 0.3782, 0.3015, 0.1067], ["O", 0.8186, 0.3555, 0.5341], ["O", 0.7944, 0.8889, 0.0949], ["O", 0.6391, 0.8981, 0.4957], ["O", 0.0217, 0.2804, 0.3965], ["O", 0.2615, 0.1162, 0.9562], ["O", 0.5296, 0.3926, 0.9323], ["Sn", 0.4703, 0.9173, 0.1212]]}, "structure_after_r2scan": {"lattice_angstrom": [[11.353, -0.064, -0.154], [-0.064, 11.269, 0.006], [-0.154, 0.006, 11.537]], "sites_fractional": [["Sn", 0.6513, 0.6921, 0.7752], ["O", 0.1343, 0.0668, 0.5358], ["O", 0.3609, 0.0008, 0.6863], ["Sn", 0.0343, 0.6916, 0.4433], ["Sn", 0.3785, 0.7837, 0.8239], ["Sn", 0.4105, 0.4641, 0.8122], ["O", 0.2885, 0.3243, 0.84], ["Sn", 0.4828, 0.4585, 0.0916], ["Sn", 0.6598, 0.0594, 0.392], ["O", 0.2163, 0.6748, 0.3969], ["Sn", 0.8951, 0.4312, 0.4056], ["O", 0.9295, 0.3939, 0.8065], ["O", 0.4794, 0.1331, 0.8341], ["Sn", 0.2108, 0.2669, 0.0434], ["Sn", 0.9573, 0.1917, 0.2519], ["Sn", 0.4372, 0.2507, 0.4756], ["O", 0.4901, 0.6331, 0.8213], ["O", 0.288, 0.1774, 0.3863], ["Sn", 0.5366, 0.9703, 0.6378], ["O", 0.0876, 0.8402, 0.538], ["O", 0.5266, 0.3764, 0.7129], ["O", 0.1216, 0.5905, 0.5673], ["O", 0.7657, 0.6927, 0.9155], ["Sn", 0.888, 0.5592, 0.8661], ["O", 0.1831, 0.6617, 0.1387], ["O", 0.5552, 0.1185, 0.5336], ["Sn", 0.292, 0.5581, 0.5096], ["O", 0.1808, 0.9316, 0.801], ["O", 0.4423, 0.6393, 0.455], ["O", 0.6728, 0.03, 0.7311], ["O", 0.3729, 0.0595, 0.1819], ["O", 0.8144, 0.0925, 0.4886], ["O", 0.2283, 0.7079, 0.8857], ["O", 0.0085, 0.6008, 0.0029], ["Sn", 0.7163, 0.7316, 0.0777], ["Sn", 0.4981, 0.1927, 0.17], ["O", 0.3118, 0.5384, 0.6844], ["O", 0.8845, 0.6053, 0.4872], ["O", 0.6432, 0.7059, 0.3555], ["O", 0.2962, 0.3913, 0.4556], ["Sn", 0.0085, 0.6234, 0.1762], ["O", 0.6521, 0.581, 0.5466], ["O", 0.7241, 0.1899, 0.9517], ["O", 0.3277, 0.2258, 0.6107], ["Sn", 0.2228, 0.7824, 0.2602], ["Sn", 0.6817, 0.4218, 0.6237], ["O", 0.5614, 0.7974, 0.0438], ["O", 0.188, 0.9228, 0.1501], ["O", 0.1669, 0.4259, 0.094], ["O", 0.9774, 0.6702, 0.7638], ["Sn", 0.0322, 0.0264, 0.7923], ["O", 0.022, 0.9793, 0.9572], ["O", 0.9058, 0.1525, 0.8025], ["Sn", 0.887, 0.271, 0.9365], ["O", 0.5408, 0.1923, 0.3353], ["O", 0.6122, 0.3294, 0.1402], ["Sn", 0.7556, 0.0586, 0.0869], ["O", 0.3618, 0.8867, 0.973], ["O", 0.8332, 0.6267, 0.1652], ["O", 0.5544, 0.383, 0.4866], ["O", 0.7288, 0.4756, 0.327], ["O", 0.0653, 0.2705, 0.9396], ["O", 0.0894, 0.3551, 0.6106], ["Sn", 0.316, 0.151, 0.7779], ["O", 0.0195, 0.535, 0.3276], ["O", 0.4588, 0.4943, 0.2568], ["O", 0.7208, 0.2707, 0.7179], ["O", 0.8255, 0.4274, 0.9988], ["O", 0.7733, 0.1061, 0.2595], ["Sn", 0.7513, 0.4477, 0.1554], ["Sn", 0.2139, 0.0596, 0.2723], ["Sn", 0.172, 0.2514, 0.5048], ["Sn", 0.9766, 0.9789, 0.483], ["O", 0.93, 0.9912, 0.6531], ["O", 0.532, 0.8393, 0.7603], ["Sn", 0.1455, 0.6506, 0.7293], ["Sn", 0.1012, 0.3392, 0.7782], ["O", 0.0258, 0.0423, 0.3232], ["Sn", 0.1935, 0.9502, 0.9782], ["O", 0.8839, 0.3535, 0.2351], ["Sn", 0.1909, 0.5644, 0.9933], ["O", 0.0401, 0.7672, 0.2784], ["O", 0.2777, 0.7683, 0.6707], ["O", 0.9037, 0.1599, 0.0831], ["Sn", 0.2495, 0.9186, 0.5632], ["O", 0.1315, 0.1861, 0.1796], ["O", 0.3993, 0.7916, 0.2381], ["Sn", 0.7982, 0.1202, 0.6619], ["O", 0.1402, 0.1625, 0.7466], ["O", 0.8831, 0.833, 0.4374], ["O", 0.7323, 0.5294, 0.7632], ["O", 0.6297, 0.5659, 0.0931], ["O", 0.5764, 0.0632, 0.0808], ["O", 0.2418, 0.9207, 0.3758], ["O", 0.143, 0.503, 0.8334], ["Sn", 0.5716, 0.5328, 0.3852], ["O", 0.7489, 0.7771, 0.6677], ["O", 0.4192, 0.8872, 0.516], ["O", 0.5676, 0.9421, 0.2848], ["Sn", 0.7553, 0.7311, 0.5041], ["Sn", 0.598, 0.2557, 0.8407], ["Sn", 0.5023, 0.808, 0.3887], ["O", 0.3641, 0.5308, 0.9793], ["O", 0.3783, 0.3012, 0.1058], ["O", 0.8158, 0.3559, 0.5355], ["O", 0.7946, 0.8912, 0.0926], ["O", 0.6405, 0.8992, 0.4959], ["O", 0.0195, 0.2795, 0.3995], ["O", 0.2613, 0.1172, 0.9582], ["O", 0.5291, 0.3892, 0.9313], ["Sn", 0.4701, 0.9159, 0.1245]]}, "run_times": ["r²SCAN and HSE06 on the channel's crystal in our DFT code (8 atoms): 8 s on 16 vCPUs (Intel Xeon).", "melt, quench and vibrations of the glass with PET-MAD, 6 runs (111 atoms): 838 to 2,584 s each on 4 vCPUs (AMD EPYC, Intel Xeon).", "r²SCAN relaxation of the glass in our DFT code, 6 runs (111 atoms): 96 to 337 s each on 16 vCPUs (AMD EPYC).", "levels of the glass in our DFT code, once with HSE06 and twice with dielectric-dependent PBE0, 6 runs (111 atoms): 281 to 1,157 s each on 16 vCPUs (AMD EPYC, Intel Xeon).", "melt and quench of the insulator on the channel with PET-MAD, 10 runs (282 atoms): 877 to 2,039 s each on 16 vCPUs (AMD EPYC, Intel Xeon).", "r²SCAN relaxation of the stack in our DFT code, 10 runs (378 atoms): 220 to 1,164 s each on 16 vCPUs (AMD EPYC, Intel Xeon)."]}